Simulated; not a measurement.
{"formula": "NaBaGaSe3", "space_group": "Pnma", "property": "electric field gradients and quadrupole couplings", "method": {"name": "r²SCAN+rVV10", "program": "dft", "known_error": "In our tests on 74 crystals, 83 quadrupole couplings of various elements lay typically 10% from the measured ones, and within 25% four times in five, though small ones can be far off."}, "notes": ["The gradients are for atoms at rest. Vzz is the tensor's principal value of largest size. A coupling is the size of eQVzz/h, for the isotope's tabulated quadrupole moment Q (Stone, IAEA, INDC(NDS)-0833, 2021). A site's number counts its element's sites in the structure's order.", "The remaining notes are on the crystal's structure and ground state.", "The gap in r²SCAN+rVV10 is typically 20 to 30% too narrow, by our tests."], "caution": "Some of these results are doubtful; see the notes after them.", "structure": {"cell": {"a": 20.495, "b": 9.146, "c": 7.147}, "sites": [["Na", "4a", 0, 0, 0], ["Na", "4c", 0.0967, 0.25, 0.3417], ["Ba", "8d", 0.1702, 0.511, 0.728], ["Ga", "4c", 0.3092, 0.25, 0.7449], ["Ga", "4c", 0.4566, 0.25, 0.8936], ["Se", "4c", 0.0592, 0.25, 0.7583], ["Se", "4c", 0.2357, 0.25, 1], ["Se", "4c", 0.2452, 0.25, 0.4722], ["Se", "4c", 0.4528, 0.25, 0.228], ["Se", "8d", 0.1124, 0.5513, 0.2649]], "relaxed_in": "r²SCAN+rVV10", "starting_structure": "a measured one from the Crystallography Open Database"}, "values": {"sites": {"Na1": {"Vzz_1e21_V_per_m2": -0.3, "asymmetry": 0.77, "isotope": "23Na", "quadrupole_coupling_size_MHz": 0.762, "highest_NQR_line_MHz": 0.417}, "Na2": {"Vzz_1e21_V_per_m2": -0.65, "asymmetry": 0.85, "isotope": "23Na", "quadrupole_coupling_size_MHz": 1.62, "highest_NQR_line_MHz": 0.903}, "Ba": {"Vzz_1e21_V_per_m2": -5.8, "asymmetry": 0.85, "isotope": "137Ba", "quadrupole_coupling_size_MHz": 33.1, "highest_NQR_line_MHz": 18.4}, "Ga1": {"Vzz_1e21_V_per_m2": 4.2, "asymmetry": 0.38, "Vzz_axis": "along b", "isotope": "69Ga", "quadrupole_coupling_size_MHz": 17.4, "highest_NQR_line_MHz": 8.89}, "Ga2": {"Vzz_1e21_V_per_m2": -5.08, "asymmetry": 0.93, "Vzz_axis": "at 28° to its shortest bond (to Se)", "isotope": "69Ga", "quadrupole_coupling_size_MHz": 21.0, "highest_NQR_line_MHz": 11.9}, "Se1": {"Vzz_1e21_V_per_m2": 22.1, "asymmetry": 0.04}, "Se2": {"Vzz_1e21_V_per_m2": 20.4, "asymmetry": 0.22}, "Se3": {"Vzz_1e21_V_per_m2": 20.0, "asymmetry": 0.17}, "Se4": {"Vzz_1e21_V_per_m2": 23.3, "asymmetry": 0.04}, "Se5": {"Vzz_1e21_V_per_m2": -18.4, "asymmetry": 0.33}}}, "ground_state": {"method": "r²SCAN+rVV10", "program": "dft", "energy_above_hull_meV_per_atom": 0, "magnetic_order": "none"}, "notes_on_the_results": {"notes": ["By Löwdin's projections, Ga1's p orbital along the axis of Vzz holds 0.60 electrons, and the two across it 0.61 each on average; Ga2's p orbital along the axis of Vzz holds 0.63 electrons, and the two across it 0.57 each on average. These counts move charge from anions to cations, so they compare only between sites with like neighbours, and to about 0.03 electron. In our tests an imbalance of under 0.2 electron followed the gradient poorly.", "Where the asymmetry is near 1, Vzz's sign and axis say little."]}, "run_times": {"this_property": ["r²SCAN+rVV10 single point with electric field gradients (48 atoms, 32 k-points): 98 s on 16 vCPUs (Intel Xeon).", "r²SCAN+rVV10 single point (48 atoms, 32 k-points): 1.7 min on 16 vCPUs (Intel Xeon).", "Together these used 53 vCPU-minutes."]}}